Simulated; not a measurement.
{"formula": "C16H10Br12", "space_group": "P-1", "property": "relaxed structure and formation energy", "method": {"name": "r²SCAN+rVV10", "program": "dft", "known_error": "On molecular and organic crystals with hydrogen in our tests, none with a Hubbard U, it put 14 formation energies 0.1 eV per atom below their measured enthalpies, and made volumes 5% too small, on average. Its competing phases and elements may have used any of our builds. Put on one zero, their energies agreed within 0.13 meV per atom in nine of ten, but about one magnetic run in fifty ended in another state."}, "notes": ["The hull is built from a list of measured and predicted phases of these elements, in the same method. Most of those were relaxed by a learned potential and then loosely by DFT, which in a few left the potential's cell as it was.", "The formation energy leaves out zero-point energy, which matters with so much hydrogen.", "The cohesive energy is relative to free atoms, and not to free molecules.", "An organic compound can lie far above the hull and still keep, since its bonds change only over high barriers.", "The groups are judged by their atoms' distances, and leave out bonds to metals.", "A label such as C1 counts that element's sites, in the structure's order.", "The formation energy is relative to graphite, H₂ molecules and solid Br₂.", "Our list of phases has no other structure of this formula, so none was compared.", "In a crystal of molecules, the gap in r²SCAN+rVV10 was typically 35 to 45% narrower than by G₀W₀ in our tests."], "structure": {"cell": {"a": 8.197, "b": 8.328, "c": 10.736, "alpha": 71.97, "beta": 70.88, "gamma": 69.23}, "sites": [["C", "2i", 0.0068, 0.4402, 0.0639], ["C", "2i", 0.0203, 0.4712, 0.8421], ["C", "2i", 0.0456, 0.28, 0.9026], ["C", "2i", 0.0612, 0.2572, 0.0468], ["C", "2i", 0.2925, 0, 0.4697], ["C", "2i", 0.3697, 0.7993, 0.5064], ["C", "2i", 0.4367, 0.0646, 0.4722], ["C", "2i", 0.4754, 0.2364, 0.4294], ["H", "2i", 0.0074, 0.8333, 0.8759], ["H", "2i", 0.1527, 0.1901, 0.8446], ["H", "2i", 0.2416, 0.0493, 0.3793], ["H", "2i", 0.2715, 0.7279, 0.5652], ["H", "2i", 0.3635, 0.3506, 0.4515], ["Br", "2i", 0.0042, 0.5704, 0.6638], ["Br", "2i", 0.0752, 0.083, 0.6148], ["Br", "2i", 0.1749, 0.7804, 0.0877], ["Br", "2i", 0.3174, 0.1554, 0.0524], ["Br", "2i", 0.4384, 0.7075, 0.7714], ["Br", "2i", 0.4728, 0.7148, 0.3361]], "relaxed_in": "r²SCAN+rVV10", "before_relaxation": {"source": "a measured one from the Crystallography Open Database", "space_group": "P-1", "cell": {"a": 8.258, "b": 8.483, "c": 10.85, "alpha": 72.27, "beta": 71.13, "gamma": 69.73}, "sites": [["C", "2i", 0.0059, 0.4427, 0.0618], ["C", "2i", 0.0194, 0.4688, 0.846], ["C", "2i", 0.044, 0.2849, 0.9054], ["C", "2i", 0.0565, 0.2639, 0.0466], ["C", "2i", 0.2924, 0.0019, 0.4722], ["C", "2i", 0.3676, 0.8059, 0.5071], ["C", "2i", 0.4338, 0.0632, 0.4744], ["C", "2i", 0.4768, 0.2324, 0.4351], ["H", "2i", 0.0212, 0.803, 0.8865], ["H", "2i", 0.1519, 0.2152, 0.8549], ["H", "2i", 0.2664, 0.0411, 0.3841], ["H", "2i", 0.277, 0.7505, 0.5693], ["H", "2i", 0.3756, 0.3227, 0.4707], ["Br", "2i", 0.0058, 0.5651, 0.6684], ["Br", "2i", 0.0803, 0.0821, 0.6122], ["Br", "2i", 0.1708, 0.7781, 0.085], ["Br", "2i", 0.3112, 0.1602, 0.0524], ["Br", "2i", 0.446, 0.7061, 0.7634], ["Br", "2i", 0.4616, 0.7246, 0.3389]]}}, "values": {"formation_energy_eV_per_atom": 0.044, "energy_above_hull_meV_per_atom": 183, "cohesive_energy_eV_per_atom": 4.28, "band_gap_eV": 2.63, "gap_is_direct": true, "least_direct_gap_eV": 2.63, "density_g_per_cm3": 3.05, "volume_Å3_per_atom": 16.63, "magnetic_order": "none", "covalent_groups_of_non_metals_per_formula_unit": {"C8H4Br6": 1, "C8H6Br6": 1}, "dimensions_of_bonding": 0, "is_polar": false, "nearest_neighbours_Å": {"C–H": 1.08, "C–C": 1.34, "C–Br": 1.86}, "neighbours": {"C1 and C7": "3 C at 1.34 to 1.48 Å", "C2": "2 C at 1.35 and 1.49 Å (111° apart) and 1 Br at 1.86 Å", "C3, C4, C5, C6 and C8": "1 H at 1.08 to 1.09 Å, 2 C at 1.47 to 1.54 Å (C–C–C 103 to 106°) and 1 Br at 1.98 to 2.01 Å", "H1, H2, H3, H4 and H5": "1 C at 1.08 to 1.09 Å", "Br1, Br2, Br3, Br4, Br5 and Br6": "1 C at 1.86 to 2.01 Å"}, "lowest_mixture_of_other_formulas": [{"formula": "HBr", "space_group": "Cmc2_1", "share_of_atoms": 0.526, "formation_energy_eV_per_atom": -0.264, "structure_is_from": "the Materials Project"}, {"formula": "C", "share_of_atoms": 0.421}, {"formula": "Br2", "share_of_atoms": 0.053}], "energy_above_that_mixture_meV_per_atom": 183}, "measured": ["Measured at 298 K: a = 8.258 Å, b = 8.483 Å, c = 10.850 Å, α = 72.27°, β = 71.13° and γ = 69.73° (Acta Crystallographica E, 2006; COD 2209155). The relaxed volume is 4.1% smaller. In the measured cell, the relaxed fractional coordinates put every atom but H within 0.11 Å of its measured place, and every H within 0.28 Å. A measured place of H is often rough, above all where it was found with X-rays, which hardly see H and put it too near the atom that it is bonded to.", "Measured: volume 17.33 Å³/atom (298 K, diffraction)."], "notes_on_the_results": {"notes": ["DFT reaches this structure both by itself and after a learned potential has taken the relaxation's first steps. No distortion of lower symmetry was looked for, except any that an order of spins or orbitals brings, so the crystal may be unstable against one.", "The strongest bonds, judged by their lengths, form separate C₈H₆Br₆ and C₈H₄Br₆ groups, and the shortest contact between those is H–Br at 2.70 Å. Between atoms other than H it is Br–Br at 3.32 Å.", "No moments survive from a start with parallel spins.", "The band gap is direct, at the zone-boundary point k = (0, 0.5, 0). Here k is in the reciprocal axes of the conventional cell."]}, "run_times": {"relaxation_and_ground_state": ["The learned potential PET-MAD, first guess at the structure, which DFT may not use (38 atoms): 30 s on 4 vCPUs (AMD EPYC).", "r²SCAN+rVV10 single point, 2 runs (38 atoms, 18 k-points, spin-polarised): 16 to 22 s each on 16 vCPUs (Intel Xeon).", "r²SCAN+rVV10 relaxation, 3 runs (38 atoms): from 11 s (60 k-points, 2 steps) to 22 s (12 k-points, 8 steps) on 16 vCPUs, summing to 49 s.", "r²SCAN+rVV10 single point with band energies, 2 runs (38 atoms, 18 k-points): 16 s (bands at 94 k-points) and 39 s (bands at 38 k-points) on 16 vCPUs.", "Together these used 40 vCPU-minutes."]}}